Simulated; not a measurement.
{"film": "amorphous In–Ga–Zn oxide (In:Ga:Zn = 5:1:3)", "defect": "one N in place of an O", "series": "N atoms in place of O in amorphous In–Ga–Zn oxide (In:Ga:Zn = 5:1:3), from site to site", "method": "Plane-wave PAW DFT in our DFT code, at the one k-point (¼, ¼, ¼) and at the film's own fixed lattice. r²SCAN found the structures, with the middle of a smooth cutoff at 330 eV in the searches and then at 540 eV. HSE06, DD-PBE0 and HISS are single points at those structures, at 510 eV. DD-PBE0 has 1/ε∞ = 0.255 of exact exchange, by the film's calculated ε∞, and HISS is a double range-separated hybrid. An even number of electrons was relaxed without spin, and then tested for a lower magnetic state in r²SCAN, but not in the hybrids. \"HSE06, relaxed\" is no single point, but has each structure converged again in HSE06. At each charge DFT relaxed starting structures about the site. Where a first round of those gave a form of the wanted sort, with an even number of electrons, a learned potential proposed more. The lowest form of that sort was taken, which needn't be the lowest in the cell. Where hops were searched, it then settled, step by step, into any lower minimum that it reaches with its charge kept, either over less than 0.2 eV or, if that minimum is no hop away, by a way no higher than its lowest hop. The film wasn't annealed about it. At −1 it's the ion N³⁻ at the chosen O's site, or within 2.5 Å of it. At 0 that N has one hole, and at +1 it's bonded to a neighbouring O, wherever the two then lie. A lone N with two holes, or one that is bonded to several O, wasn't searched. A single hole counts as trapped if two atoms have at least 0.45 of its spin in r²SCAN, by Hirshfeld's moments. r²SCAN tends to spread a hole, and to distort the film too little about it. It may find none where a hybrid would, and the hybrids' single points may bind one too weakly. That, or a missed form, would make the correlation energy U too low. A formation energy has the Fermi level at the same method's conduction edge, counts N from ½N₂ and O from ½O₂ at rest, and has Kumagai and Oba's correction for a charge's images. A level (q/q′) is the Fermi level at which those charges' lowest forms tie. Unless they say otherwise, levels are counted from the same method's conduction edge in the perfect cell, with its atoms at rest, so a positive one is in the band. The valence edge is that cell's highest filled level, and a level under it means that the holes would rather be in the band. Two charges' forms may lie at different places, and what is calculated from both then includes the energy of that move. The edges are from a 2×2×2 mesh through Γ. Electrons that spread over more than a quarter of the atoms are the band's, and give no value. Atoms' charges and spins, lengths and harmonic wavenumbers are r²SCAN's, the last with all but the defect's own atoms held. A free energy adds the ideal gases, those atoms' modes and an O₂'s spin states, less the chosen O's three modes for each O of the film that those atoms include or replace, and no other change in the film's vibrations or edges. To see whether the glass itself had relaxed, each of r²SCAN's forms was undone and relaxed, which can miss a gain. A form one hop away wasn't, and may include one. It's the end of a hop that was recorded, and others may end lower. In, Ga and Zn count as bonded to O, F or N within 2.65, 2.35 and 2.5 Å, and to Cl within 0.35 more. Two anions are bonded within 2.1 Å, or 2.3 with Cl. A metal's count of O leaves out an added O₂. Its bond to O is broken or made if it passes that length by 0.15 Å on both sides. Coordinates are in Å from the middle of the defect's anions, or from the O that has most of a lone hole, as are a form's distances to the chosen site and to other forms. The film's change leaves out any atom that is added or taken out, with its bonds.", "film's_making": "The film is modelled by 6 cubic, periodic and stoichiometric cells of 168 atoms, with no surface and no hydrogen of their own. A learned potential cooled each from a melt, at 10 K/ps from 1,900 to 700 K, at no pressure. 2 more of this film's cells were dropped for beginning to crystallise. r²SCAN relaxed the cells to zero pressure, though a cube keeps a shear stress of about 1 GPa, and aged them: it put a vacancy (neutral, and +2) or a proton at each O, or a hydride beside each metal atom, relaxed, undid that and relaxed again, and kept any form that was over 0.04 eV lower with no O–O or metal–metal bond. A wider search can still find lower ones. A sputtered or ALD film isn't made so, and its structure may differ.", "known_errors": "At 30 sites of ten such defects in three compositions, r²SCAN's search was repeated with up to twice the starts and other random shakes. Of their 55 forms, 51 kept their energy within 0.05 eV. The other four differed by 0.3 to 0.5 eV (20 to 35% of r²SCAN's mean gap), two each way, so a search can miss a lower form. In cells four times as large, relaxed again in r²SCAN at the lower cutoff and with no new search, 55 formation energies moved by 0.13 eV, and 39 levels by 0.12 (root mean squares; both about 9% of that gap). Those of charged added O, of two holes and of two trapped electrons moved by up to 0.5. At the same structures, 16 r²SCAN levels differed in VASP by 0.04 eV, and 47 formation energies by 0.08 (root mean squares; 3 and 6% of that gap). From each method's conduction edge, 27 two-electron levels of added O, and of N, F or Cl in an O's place, lay on average 0.60 eV higher in r²SCAN than in the RPA with G₀W₀'s edge, and 0.42 higher in HSE06 (20 and 14% of G₀W₀'s gap). DD-PBE0's and HISS's differed from the RPA's by 2 and 4% of it (root mean squares).", "lab_check": "No energy or level of this defect in an amorphous film was compared with a measurement, so those and their trends with composition are unchecked. In crystals, the enthalpies of making Zn₃N₂, GaN and InN from their metals' oxides and N₂, with O₂ given off, were compared with measured ones, at 298 K and with r²SCAN's harmonic modes. HSE06's were 8% too low (0.39 eV for each N; a root mean square), which misses our bar of 0.2 eV, DD-PBE0's 8%, r²SCAN's 6% and HISS's 3%. HSE06's changes between metals were off by 22% of the measured changes, within our bar of 50%. In crystalline ZnO, the (0/−1) level's depth under the conduction edge was compared with a measured optical threshold. HSE06's was 45% too shallow (0.95 eV), which misses our bar of 0.3 eV, r²SCAN's 72%, DD-PBE0's 30% and HISS's 27%, though a threshold can overstate a level's depth. There HSE06 puts most of the neutral form's hole on N, as is observed. The level's change between oxides is unchecked. HSE06's gap of amorphous InGaZnO₄ is 21% under measured ones, and DD-PBE0's and HISS's are 8 to 9% over.", "cell": {"atoms": "In40 Ga8 Zn24 O96", "side_Å": 12.89, "film's_density_g/cm³": 6.31}, "site": "cell 1, site 163 (In2Zn), an O that was chosen at random, apart from its cell's others", "that_O_in_the_perfect_film": {"its_metals_(and_how_many_O_each_has)": "Zn at 1.99 Å (5 O), In at 2.05 Å (5 O), In at 2.09 Å (6 O)", "Bader_charge_e": -1.27, "electron's_potential_energy_over_the_mean_at_O_eV": 0.61, "atoms_within_3.5_Å_of_it_xyz": "O 0.00 0.00 0.00; Zn 0.83 1.71 0.61; In 1.13 -1.69 -0.22; In -1.11 0.92 -1.52; O -1.21 1.10 2.32; O -0.37 2.77 -0.66; O 1.60 -1.60 1.78; O 2.65 1.29 -0.28; In 0.42 -0.18 3.04; O 1.71 -1.28 -2.23; O -2.06 -0.97 -2.09; Zn -1.55 -2.59 1.14; O -0.61 -3.15 -0.44; O -3.01 1.28 -0.38; O 1.92 1.27 2.37; O 0.40 1.31 -3.04; O -1.14 -1.63 2.85"}, "cell's_gap_eV": {"r²SCAN": 1.08, "HSE06": 2.11, "DD-PBE0": 2.85, "HISS": 3.04, "HSE06, relaxed": 2.16}, "calculated_static_permittivity_in_the_correction": 14.3, "charges": [{"charge": "+1", "starting_structures": "33, of which 2 shared their charge with a band, or had no bond to hold it", "it_is": "N bonded to an O", "bonds": ["O–N at 1.550 Å"], "its_anions": [{"atom": "O", "its_metals_(and_how_many_O_each_has)": "Ga at 1.98 Å (4 O), In at 2.33 Å (6 O)", "Bader_charge_e": -0.95}, {"atom": "N", "its_metals_(and_how_many_O_each_has)": "Zn at 1.97 Å (4 O), In at 2.19 Å (5 O), In at 2.29 Å (5 O)", "Bader_charge_e": -0.84}], "from_the_chosen_site_Å": 1.76, "film's_change": {"furthest_move": "Zn by 0.65 Å", "move_over_0.5_Å": "1 Zn and 1 O", "bonds_broken": "1 Zn–O", "bonds_made": "1 Zn–O"}, "atoms_within_3.5_Å_xyz": "O 0.69 0.27 -0.23; N -0.69 -0.27 0.23; Zn -1.17 1.23 1.43; In -0.21 -2.40 0.22; Ga 1.84 1.87 -0.37; In -2.48 0.27 -1.10; In 2.06 -0.95 -1.66; O 0.17 -2.08 -1.89; In 2.06 -0.60 1.95; O 0.51 0.51 2.86; O 2.28 -1.89 0.32; O -1.11 0.61 -2.70; O -2.05 2.19 -0.26; O 0.05 -2.36 2.26; O 0.81 2.96 -1.41; O 3.06 0.90 -1.25", "its_own_atoms'_wavenumbers_cm⁻¹": [696, 632, 456, 411, 319, 203], "highest_filled_Kohn–Sham_level,_where_it's_over_the_valence_edge_and_lies_at_the_defect,_from_the_conduction_edge_eV": {"r²SCAN": -0.8, "HSE06": -1.71, "DD-PBE0": -2.45, "HISS": -2.58, "HSE06, relaxed": -1.6}, "formation_energy_eV": {"r²SCAN": 5.49, "HSE06": 5.68, "DD-PBE0": 6.03, "HISS": 6.42, "HSE06, relaxed": 5.7}, "of_which_the_images'_correction_in_r²SCAN_eV": 0.09, "to_add_for_a_free_energy_eV": {"against": "1 bar of N₂ and 0.2 bar of O₂", "100 °C": -0.07}}, {"charge": "0", "starting_structures": "8, of which 1 shared their charge with a band, or had no bond to hold it", "its_anions": [{"atom": "N", "its_metals_(and_how_many_O_each_has)": "Zn at 1.96 Å (4 O), In at 2.12 Å (5 O), In at 2.16 Å (5 O)", "Bader_charge_e": -1.09, "spin": 0.83}], "atoms_with_at_least_0.1_of_the_hole's_spin": [{"atom": "N", "its_metals_(and_how_many_O_each_has)": "Zn at 1.96 Å (4 O), In at 2.12 Å (5 O), In at 2.16 Å (5 O)", "Bader_charge_e": -1.09, "spin": 0.83, "is_the_defect's_own_atom": true}], "from_the_chosen_site_Å": 0.2, "film's_change": {"furthest_move": "O by 0.87 Å", "move_over_0.5_Å": "3 O and 1 Zn", "bonds_broken": "2 In–O and 4 Zn–O", "bonds_made": "1 In–O and 3 Zn–O"}, "atoms_within_3.5_Å_xyz": "N 0.00 0.00 0.00; Zn 0.45 1.75 0.77; In 1.11 -1.81 -0.08; In -1.32 0.86 -1.48; O -1.28 1.02 2.34; O -0.59 2.78 -0.67; O 1.54 -1.69 1.95; O 1.57 -1.38 -2.17; O 2.50 1.59 0.54; O -2.27 -1.03 -2.04; O 0.24 1.20 -2.98; In 0.23 -0.31 3.25; O -0.77 -3.26 -0.37; O -3.18 1.19 -0.30; Zn -1.74 -2.70 1.20", "formation_energy_eV": {"r²SCAN": 4.46, "HSE06": 4.53, "DD-PBE0": 4.53, "HISS": 4.59, "HSE06, relaxed": 4.55}}, {"charge": "−1", "starting_structures": "34", "it_is": "a nitride ion", "its_anions": [{"atom": "N", "its_metals_(and_how_many_O_each_has)": "Zn at 1.94 Å (3 O), In at 2.07 Å (5 O), In at 2.17 Å (5 O), In at 2.61 Å (6 O)", "Bader_charge_e": -1.48}], "from_the_chosen_site_Å": 0.25, "film's_change": {"furthest_move": "O by 0.90 Å", "move_over_0.5_Å": "3 O and 1 Zn", "bonds_broken": "2 In–O and 4 Zn–O", "bonds_made": "1 In–O and 3 Zn–O"}, "atoms_within_3.5_Å_xyz": "N 0.00 0.00 0.00; Zn 0.71 1.78 0.27; In 1.20 -1.64 -0.39; In -1.14 0.82 -1.65; In 0.25 -0.14 2.59; O -1.42 1.13 2.10; O 1.72 -1.65 1.66; O -0.46 2.84 -0.99; Zn -1.65 -2.56 0.89; O 2.70 1.70 0.24; O 1.68 -1.31 -2.50; O -1.24 -1.64 2.61; O -2.16 -0.99 -2.32; O -0.74 -3.22 -0.68; O -3.12 1.27 -0.63; O 0.33 1.24 -3.25", "its_own_atoms'_wavenumbers_cm⁻¹": [664, 464, 342], "highest_filled_Kohn–Sham_level,_where_it's_over_the_valence_edge_and_lies_at_the_defect,_from_the_conduction_edge_eV": {"r²SCAN": -0.24, "HSE06": -1.06, "DD-PBE0": -1.78, "HISS": -1.79, "HSE06, relaxed": -0.97}, "formation_energy_eV": {"r²SCAN": 4.78, "HSE06": 4.65, "DD-PBE0": 4.34, "HISS": 4.52, "HSE06, relaxed": 4.63}, "of_which_the_images'_correction_in_r²SCAN_eV": 0.09, "to_add_for_a_free_energy_eV": {"against": "1 bar of N₂ and 0.2 bar of O₂", "100 °C": -0.06}}], "between_the_charges'_forms_in_r²SCAN_Å": {"+1 and 0": 1.6, "+1 and −1": 1.8, "0 and −1": 0.3}, "levels_from_the_conduction_edge_eV": {"(+1/−1)": {"r²SCAN": -0.36, "HSE06": -0.52, "DD-PBE0": -0.84, "HISS": -0.95, "HSE06, relaxed": -0.53}, "(+1/0)": {"r²SCAN": -1.03, "HSE06": -1.15, "DD-PBE0": -1.5, "HISS": -1.83, "HSE06, relaxed": -1.15}, "(0/−1)": {"r²SCAN": 0.32, "HSE06": 0.12, "DD-PBE0": -0.19, "HISS": -0.07, "HSE06, relaxed": 0.08}}, "those_levels_over_the_valence_edge_eV": {"(+1/−1)": {"r²SCAN": 0.73, "HSE06": 1.59, "DD-PBE0": 2.0, "HISS": 2.1, "HSE06, relaxed": 1.62}, "(+1/0)": {"r²SCAN": 0.05, "HSE06": 0.95, "DD-PBE0": 1.35, "HISS": 1.21, "HSE06, relaxed": 1.01}, "(0/−1)": {"r²SCAN": 1.4, "HSE06": 2.22, "DD-PBE0": 2.66, "HISS": 2.98, "HSE06, relaxed": 2.24}}, "correlation_energy_U,_the_second_electron's_level_less_the_first's_eV": {"r²SCAN": 1.35, "HSE06": 1.27, "DD-PBE0": 1.31, "HISS": 1.76, "HSE06, relaxed": 1.23}, "stablest_of_these_charges_at_the_conduction_edge,_before_any_hop": {"r²SCAN": "0", "HSE06": "0", "DD-PBE0": "−1", "HISS": "−1", "HSE06, relaxed": "0"}, "those_methods_agree_on_it": false, "formation_energy_of_this_site's_bare_vacancy,_before_any_settling_elsewhere,_by_charge_eV": {"+2": {"r²SCAN": 2.54, "HSE06": 2.79, "DD-PBE0": 3.46, "HISS": 4.04, "HSE06, relaxed": 2.85}, "0": {"r²SCAN": 2.99, "HSE06": 2.75, "DD-PBE0": 2.78, "HISS": 3.2, "HSE06, relaxed": 2.77}}, "energy_of_filling_it_from_½N₂,_with_electrons_at_the_conduction_edge_eV": {"from charge 0 to −1": {"r²SCAN": 1.79, "HSE06": 1.89, "DD-PBE0": 1.56, "HISS": 1.32, "HSE06, relaxed": 1.86}, "from charge +2 to −1": {"r²SCAN": 2.24, "HSE06": 1.85, "DD-PBE0": 0.88, "HISS": 0.48, "HSE06, relaxed": 1.78}}, "notes": ["At charge −1, in r²SCAN, the highest filled level lies over the conduction edge or within 0.3 eV of it, so in a larger cell the band may take its electrons."], "note_on_the_runs": "A run of rough relaxations has up to four, with the time of all and the steps of the longest.", "run_times": ["rough r²SCAN relaxations of a search, in our DFT code, 42 runs (168 atoms): 75 to 2,178 s each on 4 vCPUs (AMD EPYC, Intel Xeon).", "relaxations with a learned potential, and not DFT, 2 runs (168 atoms): 6 to 7 s each on one shared H100.", "r²SCAN relaxation and single point, in our DFT code, 5 runs (168 atoms): 239 to 547 s each on 8 vCPUs (AMD EPYC, Intel Xeon).", "single points in HSE06, DD-PBE0, HISS, with the search for lower states, in our DFT code, 3 runs (168 atoms): 39 to 127 s each on one H100.", "HSE06 relaxation and single point, in our DFT code, 3 runs (168 atoms): 27 to 46 s each on one H100.", "r²SCAN force constants by finite differences, in our DFT code, 3 runs (168 atoms): 265 to 1,124 s each on 8 vCPUs (AMD EPYC, Intel Xeon).", "the molecule N₂ in each method, with its modes, in our DFT code (2 atoms): 208 s on 8 vCPUs (AMD EPYC 9755).", "the molecule O₂ in each method, in our DFT code (2 atoms): 43 s on one H200.", "rough r²SCAN relaxations of a search, in our DFT code (168 atoms): 58 s on 8 vCPUs (AMD EPYC).", "r²SCAN relaxation and single point, in our DFT code (168 atoms): 18 s on one H200.", "single points in HSE06, DD-PBE0, HISS, with the search for lower states, in our DFT code (168 atoms): 40 s on one H200.", "HSE06 relaxation and single point, in our DFT code (168 atoms): 23 s on one H200.", "single points in r²SCAN, HSE06, DD-PBE0, HISS, with the search for lower states, in our DFT code (168 atoms): 125 s on one H100.", "single points in HSE06, with the search for lower states, in our DFT code (168 atoms): 44 s on one H200."]}